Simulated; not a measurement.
{"formula": "Ce7Rh3", "space_group": "P6_3mc", "property": "Bader charges", "method": {"name": "r²SCAN, with Bader's analysis of the density", "program": "our DFT code", "known_error": "In our tests on over 100 crystals, our DFT code's and VASP's mean charges of an element differed by 0.01 e in the median, and by about 0.3 e at most, in perchlorates, where our DFT code's match a calculation with all the electrons."}, "notes": ["Sites are numbered by element in the order of the structure's list, and are given only where an element's atoms differ by 0.05 e or more.", "A Bader charge is not an oxidation state: in a salt it's usually smaller, and in an alloy it also counts how the atoms share the space.", "Our own script averages the atoms' charges, and gives any maximum of the density on a bond between two like atoms of a non-metal or metalloid to those atoms.", "Electrons between the atoms, as in an electride, count as an atom's unless the density has a maximum there.", "The remaining notes are on the crystal's structure and ground state.", "r²SCAN leaves the 4f electron of trivalent Ce at the Fermi level, which can make an insulator a metal. A partly filled 4f shell has several states in r²SCAN, and a calculation can end in one that is up to 0.1 eV per atom above the lowest.", "r²SCAN can give a metal moments that are too large, or that the real one lacks, and can choose the wrong order."], "values": {"mean_charges_e": {"Ce": 0.77, "Rh": -1.8}, "charges_of_unlike_sites_e": {"Ce1": 0.74, "Ce2": 0.84, "Ce3": 0.71}, "mean_basin_volumes_Å3": {"Ce": 26.6, "Rh": 27.7}}, "structure": {"cell": {"a": 9.817, "c": 6.454}, "sites": [["Ce", "2b", "1/3", "2/3", 0], ["Ce", "6c", 0.1252, 0.8748, 0.242], ["Ce", "6c", 0.4637, 0.5363, 0.5252], ["Rh", "6c", 0.1866, 0.8134, 0.7651]], "relaxed_in": "r²SCAN", "starting_structure": "a calculated one from the Materials Project"}, "ground_state": {"method": "r²SCAN", "program": "our DFT code", "energy_above_hull_meV_per_atom": 0, "magnetic_order": "ferromagnetic"}, "run_times": {"this_property": ["Our DFT code, r²SCAN single point with Bader charges, with its SCF unconverged (20 atoms, 288 k-points, spin-polarised): 44 min on 16 vCPUs (AMD EPYC).", "Our DFT code, r²SCAN single point with Bader charges (20 atoms, 288 k-points, spin-polarised): 30 min on 32 vCPUs (AMD EPYC).", "Together these used 28 vCPU-hours."]}}